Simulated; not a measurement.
{"guest": "In", "face": "NiSi(010)", "about": "In in place of Si, from the face inwards. That bears on whether it gathers at the face of a growing film of NiSi, or is buried in it. The face was cut from the crystal with a = 5.16, b = 3.36, c = 5.60 Å, with Ni and Si outermost.", "method": "Plane-wave PAW DFT in VASP 6.6.1, with its usual datasets at 450 eV. rev-vdW-DF2 made the structures, from the proposals of the learned potential PET-MAD. RPBE, BEEF-vdW and r²SCAN+rVV10 are single points on those, with all lengths scaled to each one's own lattice. The face is an ideal one, in a small cell with no other defect, and energies are electronic unless they say otherwise. The slab is Ni28Si28, 10.0 Å thick with its lowest 16 atoms held, in a cell of 0.58 nm² by 23.6 Å. Its k-mesh is 3×3 for structures and 5×5 for energies, which are extrapolated from a Gaussian smearing of 0.2 eV, and have a dipole correction. The slab's runs have no spin, and each state was tested for a magnet from one start in rev-vdW-DF2. Against rev-vdW-DF2's, lengths are +1.0% in RPBE, +0.5% in BEEF-vdW, -0.8% in r²SCAN+rVV10. The guest is counted from InH3 less 3/2 H2, in the gas, and the atom that it replaces from solid Si, which needn't be in equilibrium with this compound.", "search": "One Si atom was replaced in each of 4 of its planes. At each site, PET-MAD relaxed 32 starts up to 1.5 Å off the site, and DFT the lowest one or two that stayed within 2.4 Å of it and left the other atoms on theirs. Any structure in which whole planes of the film had slid was set aside, even if lower, since these values are for the unfaulted film. The guest may be lower between the atoms, on top of the face, or where a neighbour has filled the site, none of which is sought here, and nor is any barrier.", "known_errors": ["Our check against measurements, mostly quoted ones, had only lone atoms in pure metals, with no halogen and only two on a lattice site. It added the interstitials' zero-point energies. For the deepest H's energy against the enthalpy of solution in the bulk, in 14 cases (H), rev-vdW-DF2 was off by a mean 0.11 eV (24% of their mean size), and by 21% in the changes between them, which met our mark. The first figure is 42% in RPBE, 52% in BEEF-vdW and 23% in r²SCAN+rVV10. For the face's state against the deepest, beside the enthalpy of segregation, in 15 cases (C, S, Si and H), rev-vdW-DF2 was off by a mean 0.29 eV (23% of their mean size), and by 56% in the changes between them, which missed our mark. The first figure is 25% in RPBE, 25% in BEEF-vdW and 30% in r²SCAN+rVV10. Those on a lattice site were off by 0.70 eV (50%) and 0.75 eV (79%), against measurements that we had marked beforehand as weak.", "In random samples, the differences between a case's states and tops moved by a mean 0.01 eV (1% of their mean size) and at most 0.10 eV, in 174 cases, with two more k-points each way in rev-vdW-DF2. Lone atoms' formation energies then moved by a mean 0.01 eV (1% of their mean size) and at most 0.14 eV, in 171 cases. The Bader charges' grid wasn't tested.", "Our DFT code, a second code with its own datasets, differed on the energies between states and tops by a mean 0.02 eV (1% of their mean size) and at most 0.14 eV, in 122 cases, and in r²SCAN+rVV10 by a mean 0.02 eV (1% of their mean size) and at most 0.15 eV, in 122 cases. It didn't repeat the formation energies.", "On lattice sites, a larger slab moved those differences in rev-vdW-DF2 by a mean 0.11 eV (13% of their mean size) and at most 0.53 eV, in 18 cases, and the formation energies by a mean 0.09 eV (5% of their mean size) and at most 0.59 eV, in 20 cases.", "Between the atoms, a larger slab moved those differences in rev-vdW-DF2 by a mean 0.08 eV (4% of their mean size) and at most 0.37 eV, in 9 cases, and the formation energies by a mean 0.05 eV (4% of their mean size) and at most 0.20 eV, in 9 cases.", "With three times the starts, on the same potential, 1 of 119 states and 1 of 15 tops were new or over 0.05 eV lower."], "sites": [{"site_under_the_outermost_atoms_Å": 0.0, "the_guest_lies": "in the site", "formation_energy_eV": {"rev-vdW-DF2": -2.35, "RPBE": -1.96, "BEEF-vdW": -2.35, "r²SCAN+rVV10": -2.36, "range": "0.40 eV, 18% of their mean size", "signs": "agree"}, "energy_over_that_at_5.0_Å_eV": {"rev-vdW-DF2": -1.65, "RPBE": -1.72, "BEEF-vdW": -1.82, "r²SCAN+rVV10": -1.72, "range": "0.17 eV, 10% of their mean size", "signs": "agree"}, "in_rev-vdW-DF2": {"move_off_the_site_Å": 0.68, "height_over_the_clean_face's_outermost_atoms_Å": 0.6, "nearest_neighbours_Å": {"Ni": [2.65, 2.71, 2.73, 2.87, 3.23], "Si": [3.05, 3.07, 3.11]}, "bader_charge_e": 0.35, "largest_move_of_a_film_atom_Å": 0.12, "it_and_its_neighbours_Å": "In 0.00 0.00 0.60; Ni -2.57 -0.08 -0.07; Ni -1.28 2.30 -0.08; Ni 1.40 0.00 -1.75; Ni -0.90 -1.45 -1.71; Si 0.33 2.08 -1.61; Si 2.93 0.74 0.01; Si -0.56 -2.99 -0.01; Ni 2.77 -1.51 -0.09"}}, {"site_under_the_outermost_atoms_Å": 1.6, "the_guest_lies": "in the site", "formation_energy_eV": {"rev-vdW-DF2": -0.65, "RPBE": -0.21, "BEEF-vdW": -0.56, "r²SCAN+rVV10": -0.56, "range": "0.44 eV, 89% of their mean size", "signs": "agree"}, "energy_over_that_at_5.0_Å_eV": {"rev-vdW-DF2": 0.06, "RPBE": 0.03, "BEEF-vdW": -0.02, "r²SCAN+rVV10": 0.08, "range": "0.10 eV, of values near zero", "signs": "too near zero to tell"}, "in_rev-vdW-DF2": {"move_off_the_site_Å": 0.22, "height_over_the_clean_face's_outermost_atoms_Å": -1.49, "nearest_neighbours_Å": {"Ni": [2.49, 2.5, 2.51, 2.55, 2.56, 2.61], "Si": [2.74, 2.86, 3.0]}, "bader_charge_e": 0.51, "largest_move_of_a_film_atom_Å": 0.43, "it_and_its_neighbours_Å": "In 0.00 0.00 -1.49; Ni 1.55 0.96 0.21; Ni -0.14 2.50 -1.56; Ni 0.10 -1.84 0.21; Ni 0.10 -1.61 -3.46; Ni 1.42 0.89 -3.43; Ni -2.45 0.88 -1.54; Si -2.10 -0.77 0.10; Si -2.14 -0.67 -3.27; Si 2.90 0.76 -1.58"}}, {"site_under_the_outermost_atoms_Å": 3.3, "the_guest_lies": "in the site", "formation_energy_eV": {"rev-vdW-DF2": -0.84, "RPBE": -0.39, "BEEF-vdW": -0.69, "r²SCAN+rVV10": -0.79, "range": "0.45 eV, 66% of their mean size", "signs": "agree"}, "energy_over_that_at_5.0_Å_eV": {"rev-vdW-DF2": -0.14, "RPBE": -0.15, "BEEF-vdW": -0.15, "r²SCAN+rVV10": -0.15, "range": "0.01 eV, 7% of their mean size", "signs": "agree"}, "in_rev-vdW-DF2": {"move_off_the_site_Å": 0.16, "height_over_the_clean_face's_outermost_atoms_Å": -3.2, "nearest_neighbours_Å": {"Ni": [2.49, 2.51, 2.51, 2.53, 2.54, 2.59], "Si": [2.81, 2.82, 3.02]}, "bader_charge_e": 0.51, "largest_move_of_a_film_atom_Å": 0.33, "it_and_its_neighbours_Å": "In 0.00 0.00 -3.20; Ni -2.48 -0.12 -3.30; Ni 1.68 0.02 -1.35; Ni 1.65 0.00 -5.10; Ni -0.74 -1.60 -1.39; Ni -0.75 -1.54 -5.08; Ni -1.08 2.35 -3.29; Si 0.53 2.20 -1.54; Si 0.53 2.14 -4.96; Si -0.47 -2.98 -3.24"}}, {"site_under_the_outermost_atoms_Å": 5.0, "the_guest_lies": "in the site", "formation_energy_eV": {"rev-vdW-DF2": -0.7, "RPBE": -0.24, "BEEF-vdW": -0.54, "r²SCAN+rVV10": -0.64, "range": "0.46 eV, 87% of their mean size", "signs": "agree"}, "in_rev-vdW-DF2": {"move_off_the_site_Å": 0.14, "height_over_the_clean_face's_outermost_atoms_Å": -4.88, "nearest_neighbours_Å": {"Ni": [2.48, 2.48, 2.49, 2.51, 2.52, 2.56], "Si": [2.79, 2.82]}, "bader_charge_e": 0.5, "largest_move_of_a_film_atom_Å": 0.31, "it_and_its_neighbours_Å": "In 0.00 0.00 -4.88; Ni -0.07 2.48 -4.93; Ni 0.18 -1.65 -6.73; Ni 0.17 -1.68 -3.05; Ni 1.50 0.86 -6.71; Ni 1.53 0.87 -3.08; Ni -2.41 0.88 -4.93; Si -2.10 -0.72 -3.19; Si -2.08 -0.72 -6.65"}}], "doubts": ["Some of these results are doubtful; see the notes after them."], "notes_on_the_results": {"doubts": ["The state at 1.6 Å isn't the lowest that was found. A structure with one of the film's atoms moved by over 1.5 Å lies 0.88 eV lower, in rev-vdW-DF2 on the structures' mesh, and such structures weren't sought for themselves."]}, "run_times": ["rev-vdW-DF2 single points on a crystal at several volumes in VASP, 2 runs (2 to 8 atoms): 395 to 1,259 s each on 16 vCPUs (AMD EPYC).", "RPBE single points on a crystal at several volumes in VASP, 2 runs (2 to 8 atoms): 23 to 200 s each on 16 vCPUs (AMD EPYC).", "BEEF-vdW single points on a crystal at several volumes in VASP, 2 runs (2 to 8 atoms): 395 to 592 s each on 16 vCPUs (AMD EPYC).", "r²SCAN+rVV10 single points on a crystal at several volumes in VASP, 2 runs (2 to 8 atoms): 367 to 719 s each on 16 vCPUs (AMD EPYC).", "a search with the learned potential PET-MAD, 5 runs (56 atoms): 50 to 69 s each on 16 vCPUs (AMD EPYC).", "rev-vdW-DF2 relaxation of a slab in VASP, with the learned potential PET-MAD choosing the steps, 7 runs (56 atoms): 355 to 568 s each on 16 vCPUs (AMD EPYC, Intel Xeon).", "rev-vdW-DF2 single point on a slab in VASP, with Bader's charges by critic2, 5 runs (56 atoms): 396 to 609 s each on 16 vCPUs (AMD EPYC, Intel Xeon).", "RPBE, BEEF-vdW and r²SCAN+rVV10 single points on a slab in VASP, 5 runs (56 atoms): 1,999 to 2,889 s each on 16 vCPUs (AMD EPYC).", "rev-vdW-DF2 test for spin in VASP, 5 runs (56 atoms): 1,442 to 3,504 s each on 16 vCPUs (AMD EPYC, Intel Xeon).", "rev-vdW-DF2 relaxation of a molecule, and its single points in four functionals, in VASP, 2 runs (2 to 4 atoms): 132 to 344 s each on 16 vCPUs (AMD EPYC)."]}